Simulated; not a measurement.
{"formula": "WMoTe2S2", "space_group": "P-6m2", "property": "plasma frequency and Fermi velocity", "method": {"name": "r²SCAN+rVV10", "program": "The DFT code and BoltzTraP2 26.3.1", "known_error": "In our tests on 28 metals, its plasma frequencies missed the measured ones by 13% in the median and were mostly too high, most of all in the magnets Fe and FeSn, at 1.7 and 2.6 times the measured."}, "notes": ["BoltzTraP2 interpolated the bands from 300 irreducible k-points. The sums over the Fermi surface are at 300 K, without spin–orbit coupling. The plasma frequency is Drude's, unscreened. All electrons are taken to have one mean free path λ, which isn't calculated. Correlations that make electrons heavier are left out."], "caution": "Some of these results are doubtful; see the notes after them.", "values": {"plasma_frequency_eV": 0.42, "rms_fermi_velocity_1e5_m_per_s": 1.73, "resistivity_times_mean_free_path_1e-16_ohm_m2": 546, "lowest_plasma_frequency_eV": 0.01, "highest_plasma_frequency_eV": 0.51, "resistivity_times_mean_free_path_along_best_axis_1e-16_ohm_m2": 364, "resistivity_times_mean_free_path_along_worst_axis_1e-16_ohm_m2": null}, "structure": {"cell": {"a": 3.334, "c": 13.416}, "sites": [["W", "1a", 0, 0, 0], ["Mo", "1d", "1/3", "2/3", 0.5], ["Te", "2g", 0, 0, 0.3601], ["S", "2h", "1/3", "2/3", 0.1126]], "relaxed_in": "r²SCAN+rVV10", "starting_structure": "a calculated one from the Alexandria database"}, "ground_state": {"method": "r²SCAN+rVV10", "program": "dft", "energy_above_hull_meV_per_atom": 90, "magnetic_order": "none"}, "notes_on_the_results": {"notes": ["The plasma frequency is 0.51 eV in the ab plane and 0.01 along c, with a root mean square of 0.42. On their own k-mesh, these sums have 0.048 states per eV and atom at the Fermi level.", "The resistivity times λ is 364 × 10⁻¹⁶ Ω m² in the ab plane and over 100000 along c, with a harmonic mean of 546. A product of over 999 isn't given as a value, since it is only rough, and the k-mesh's noise can make it far too low.", "A plasma frequency under 0.2 eV may be mostly the k-mesh's noise.", "In this method it has few carriers, whose number rests on a slight overlap of the bands, so these figures are only rough.", "The remaining notes are on the crystal's structure and ground state.", "The ground state's bands, in r²SCAN+rVV10, touch or overlap only slightly, and that functional can close a real gap."]}, "run_times": {"this_property": ["r²SCAN+rVV10 single point with band energies, 2 runs (6 atoms, 432 k-points): 10 s (bands at 72 k-points) and 20 s (bands at 132 k-points) on 4 vCPUs (AMD EPYC).", "r²SCAN+rVV10 single point with band energies, 3 runs (6 atoms, 432 k-points): from 9 s (bands at 300 k-points) to 17 s (bands at 320 k-points) on 16 vCPUs (AMD EPYC), summing to 37 s.", "BoltzTraP2, band interpolation and Boltzmann transport, 3 runs (6 atoms, 2 bands): from 2 s (72 irreducible k-points) to 3 s (300 irreducible k-points) on 4 vCPUs (AMD EPYC), summing to 7 s.", "Together these used 12 vCPU-minutes."]}}